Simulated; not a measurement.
{"formula": "Ti2Ru5GaB2", "space_group": "P4/mbm", "property": "electric field gradients and quadrupole couplings", "method": {"name": "r²SCAN", "program": "dft", "known_error": "In our tests on 74 crystals, 83 quadrupole couplings of various elements lay typically 10% from the measured ones, and within 25% four times in five, though small ones can be far off."}, "notes": ["The gradients are for atoms at rest. Vzz is the tensor's principal value of largest size. A coupling is the size of eQVzz/h, for the isotope's tabulated quadrupole moment Q (Stone, IAEA, INDC(NDS)-0833, 2021). A site's number counts its element's sites in the structure's order."], "caution": "Some of these results are doubtful; see the notes after them.", "values": {"sites": {"Ti": {"Vzz_1e21_V_per_m2": -1.67, "asymmetry": 0.54, "isotope": "49Ti", "quadrupole_coupling_size_MHz": 10.0, "highest_NQR_line_MHz": 2.08}, "Ru1": {"Vzz_1e21_V_per_m2": -5.64, "asymmetry": 0.43, "isotope": "101Ru", "quadrupole_coupling_size_MHz": 62.7, "highest_NQR_line_MHz": 18.2}, "Ru2": {"Vzz_1e21_V_per_m2": -2.1, "asymmetry": 0.07, "isotope": "101Ru", "quadrupole_coupling_size_MHz": 23.4, "highest_NQR_line_MHz": 7.01}, "Ga": {"Vzz_1e21_V_per_m2": 2.96, "asymmetry": 0.0, "Vzz_axis": "along c", "isotope": "69Ga", "quadrupole_coupling_size_MHz": 12.2, "highest_NQR_line_MHz": 6.12}, "B": {"Vzz_1e21_V_per_m2": 0.2, "asymmetry": 0.11, "isotope": "11B", "quadrupole_coupling_size_MHz": 0.196, "highest_NQR_line_MHz": 0.098}}}, "structure": {"cell": {"a": 9.145, "c": 2.98}, "sites": [["Ti", "4g", 0.1746, 0.6746, 0], ["Ru", "2c", 0, 0.5, 0.5], ["Ru", "8j", 0.0731, 0.2131, 0.5], ["Ga", "2a", 0, 0, 0], ["B", "4g", 0.3742, 0.8742, 0]], "relaxed_in": "r²SCAN", "starting_structure": "a calculated one from the Alexandria database"}, "ground_state": {"method": "r²SCAN", "program": "dft", "energy_above_hull_meV_per_atom": 0, "magnetic_order": "none"}, "notes_on_the_results": {"notes": ["By Löwdin's projections, Ga's p orbital along the axis of Vzz holds 0.73 electrons, and the two across it 0.87 each on average. These counts move charge from anions to cations, so they compare only between sites with like neighbours, and to about 0.03 electron. In our tests an imbalance of under 0.2 electron followed the gradient poorly.", "At Ti, Ru1, Ru2 and B, a coarser mesh of k-points may change the gradient by up to a quarter, or by 0.04 × 10²¹ V/m² where it is small."]}, "run_times": {"this_property": ["r²SCAN single point with electric field gradients, 2 runs (20 atoms): 13 s (352 k-points) and 19 s (750 k-points) on 16 vCPUs (AMD EPYC).", "r²SCAN single point (20 atoms, 352 k-points): 18 s on 16 vCPUs (AMD EPYC).", "Together these used 13 vCPU-minutes."]}}